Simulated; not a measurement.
{"fragment": "dmbd", "formula": "C6H10", "abbreviations": {"dmbd": "2,3-dimethylbutadiene, C6H10"}, "face": "Ru(0001)", "about": "Part of a network of reactions for the thermal atomic layer deposition of Ru on itself. The slab was cut from the crystal at rev-vdW-DF2's lattice (a = 2.711, c = 4.276 Å), and is 6.4 Å thick, with its lowest 50% of atoms held. In rev-vdW-DF2's tests of this slab with Cl, CO and an adatom, a finer k-mesh than the energies' moved an energy of adsorption by up to 0.01 eV (0.5%), a wider cell (where the site was the same) by 0.01 eV (0.6%), and more held layers by 0.07 eV (3.3%), where the percentages are of those energies' mean size.", "method": "Plane-wave PAW DFT. rev-vdW-DF2 made the structures and vibrations, from starts that learned potentials proposed, and r²SCAN+rVV10, optB88-vdW and RPBE are single points on those structures. optB88-vdW is close kin to rev-vdW-DF2, so their agreement shows little, and RPBE has no dispersion, so it binds large fragments too weakly. A star marks what is adsorbed. Each fragment is alone in its cell on a clean face, where a film that grows is crowded and rough. Energies are electronic, with no zero-point energy unless they say so. The slab is Ru64, with its lowest 32 atoms held, in a cell of 1.02 nm² by 25 Å, with a dipole correction. Its k-mesh is 2×2 shifted for structures and 3×3 shifted for energies, which are extrapolated from a Gaussian smearing of 0.2 eV. Each energy had a search for lower electronic states. rev-vdW-DF2's also tested for a magnet, and the other methods have spin only where it found one. Free molecules and solids were relaxed in rev-vdW-DF2 too, in cells and meshes of their own, and each method has one cutoff for them and the slab. Atoms count as bonded within 1.22 times the sum of their covalent radii plus 0.1 Å, and hollows of different stacking aren't told apart. Wavenumbers are with the slab held still, so by the reduced mass the stretch of a bond to one of its atoms is too low, by up to about half where that atom is much the lighter.", "search": "The learned potential PET-MAD relaxed 64 starts, which were made by docking it at random sites. It then tried 32 changes to the lowest. Another learned potential relaxed 96 more starts. DFT relaxed 5 of the proposed structures.", "known_errors": ["Against 9 binding energies of H, O and small molecules on Ru, Rh and Ir, derived from measurements, the mean absolute error was 0.33 eV (29% of the mean size) in rev-vdW-DF2, 0.49 (43%) in r²SCAN+rVV10, 0.33 (29%) in optB88-vdW and 0.29 (25%) in RPBE. In rev-vdW-DF2, all of them were too strong. RPBE's error is mostly that of NH₃ and two alkanes, which it binds too weakly or not at all. In rev-vdW-DF2, 7 differences between them of over 0.2 eV (0.61 on average) were 25% off, and 100% had the right sign. So rev-vdW-DF2 missed our pass mark (0.2 eV and 25%, with differences under 50% off and 85% right in sign). Trends between faces are barely tested. No measured case had a halogen, a precursor or a large ligand, or was on Mo or a compound.", "A random 75 early fragments were searched again, about three times as hard and from another seed. In rev-vdW-DF2 that found a state over 0.1 eV lower (3% of a mean formation energy) in 6 of them, by at most 0.8 eV. The larger ones among them had had about 50 to 65 starts on PET-MAD, where later ones have 112."], "adsorption_energy_eV": {"reaction": "dmbd(g) → dmbd*", "rev-vdW-DF2": -2.54, "r²SCAN+rVV10": -2.95, "optB88-vdW": -2.28, "RPBE": -0.68, "range": "2.27 eV, 107% of their mean size (0.67 eV without RPBE)", "signs": "agree"}, "formation_energy_eV": {"reaction": "6 CH4(g) → dmbd* + 7 H2(g)", "rev-vdW-DF2": 3.26, "r²SCAN+rVV10": 3.56, "optB88-vdW": 3.46, "RPBE": 5.83, "range": "2.57 eV, 64% of their mean size (0.30 eV without RPBE)", "signs": "agree"}, "desorption": {"about": "Whole, by detailed balance with an ideal gas, assuming that every collision sticks with no barrier, on 15 sites a nm². It may react sooner. The adsorbate's atoms vibrate harmonically on a rigid slab, with imaginary modes and those under 50 cm⁻¹ raised to that, which understates the entropy of what is loosely bound.", "°C": [200, 300, 400], "rev-vdW-DF2_zero_point_change_on_adsorbing_eV": -0.1, "free_energy_of_adsorption_at_10_Pa_eV": {"rev-vdW-DF2": [-1.22, -0.92, -0.63], "r²SCAN+rVV10": [-1.63, -1.33, -1.04], "optB88-vdW": [-0.96, -0.66, -0.37], "RPBE": [0.64, 0.94, 1.23]}, "log10_rate_constant_per_s": {"rev-vdW-DF2": [-9.0, -4.2, -0.8], "r²SCAN+rVV10": [-13.4, -7.8, -3.9], "optB88-vdW": [-6.2, -1.9, 1.1], "RPBE": [10.8, 12.2, 13.1], "range": [24.2, 20.0, 17.0], "range_without_RPBE": [7.2, 5.9, 5.0]}}, "in_rev-vdW-DF2": {"bonded": "C to 2 Ru; H to 1 Ru (×2); C to 1 Ru (×2); C to 3 Ru", "bonds_to_the_slab_Å": {"C1–Ru(s)": [2.24, 2.3], "H2–Ru(s)": [1.93], "C4–Ru(s)": [2.17], "C9–Ru(s)": [2.16], "C10–Ru(s)": [2.22, 2.31, 2.52], "H11–Ru(s)": [1.92]}, "own_bonds_Å": {"C1–H2": 1.16, "C1–C4": 1.46, "C4–C5": 1.51, "C4–C9": 1.51, "C9–C10": 1.46, "C10–H11": 1.16, "C9–C13": 1.51}, "bader_charge_e": -0.52, "bader_charges_e": {"C1": -0.28, "C4": -0.07, "C5": 0.03, "C9": -0.07, "C10": -0.28, "C13": 0.03}, "work_function_eV": {"clean": 5.3, "with_it": 4.28}, "d_band_centre_of_the_bonded_atoms_when_clean_eV": -1.46, "largest_move_of_a_slab_atom_Å": 0.11, "wavenumbers_cm-1": "101 117 138 191 214 217 224 284 303 342 361 437 455 537 546 684 712 721 866 934 961 965 997 1001 1093 1094 1105 1193 1206 1257 1345 1352 1356 1365 1417 1422 1427 1429 2321 2355 2859 2889 2894 2899 2975 2976 3007 3008", "poses_and_their_eV_above_it_on_the_structures_mesh": [["C to 3 Ru; C to 1 Ru (×3)", -0.01], ["C to 2 Ru; H to 1 Ru (×2); C to 1 Ru (×2); C to 3 Ru", 0.0], ["C to 1 Ru (×3); C to 3 Ru", 0.0], ["C to 1 Ru (×3); C to 3 Ru; H to 1 Ru", 0.04], ["C to 2 Ru; C to 1 Ru (×3); H to 1 Ru", 0.14]], "structure_Å": "C1 0.00 0.00 1.80; H2 0.85 0.78 1.91; H3 -0.90 0.42 2.28; C4 0.40 -1.35 2.17; C5 -0.43 -2.10 3.19; H6 -0.32 -3.19 3.09; H7 -1.50 -1.86 3.07; H8 -0.13 -1.81 4.21; C9 1.89 -1.60 2.17; C10 2.29 -2.94 1.77; H11 1.43 -3.71 1.89; H12 3.19 -3.37 2.25; C13 2.73 -0.86 3.20; H14 2.41 -1.14 4.22; H15 3.80 -1.11 3.09; H16 2.63 0.23 3.10; Ru(s) -0.21 -1.45 0.10; Ru(s) 1.13 0.92 0.01; Ru(s) 2.50 -1.49 0.10; Ru(s) 1.12 -3.85 0.00; Ru(s) 3.87 -3.82 0.01"}, "run_times": ["a search for a fragment's poses with the learned potential PET-MAD (80 atoms): 204 s on 16 vCPUs (AMD EPYC).", "relaxations with a learned potential, and not DFT (80 atoms): 20 s on one shared H100.", "rev-vdW-DF2 relaxation of a slab, 6 runs (64 to 80 atoms): 29 to 138 s each on 16 vCPUs (AMD EPYC).", "rev-vdW-DF2 single point on a slab, with a search for lower electronic states, 4 runs (64 to 80 atoms): 18 to 319 s each on 16 vCPUs (AMD EPYC).", "r²SCAN+rVV10 single point on a slab, with a search for lower electronic states, 2 runs (64 to 80 atoms): 115 to 160 s each on 16 vCPUs (AMD EPYC).", "optB88-vdW single point on a slab, with a search for lower electronic states, 2 runs (64 to 80 atoms): 35 to 43 s each on 16 vCPUs (AMD EPYC).", "RPBE single point on a slab, with a search for lower electronic states, 2 runs (64 to 80 atoms): 31 to 37 s each on 16 vCPUs (AMD EPYC).", "rev-vdW-DF2 force constants of an adsorbate by finite differences in the DFT code, 3 runs (80 atoms): 388 to 506 s each on 16 vCPUs (AMD EPYC)."]}